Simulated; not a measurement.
{"formula": "BaPt2In", "space_group": "R-3m", "property": "optical response and colour of a metal", "method": {"name": "r²SCAN", "program": "dft", "known_error": "In our tests on 21 metals, its reflectance near 633 nm missed the measured one by 4 percentage points in the median, but by 19 to 28 in copper, TiN and AuAl₂, and in an earlier test by 38 in VN."}, "notes": ["The spectrum is that of independent particles, without local fields or spin–orbit coupling. The free electrons' damping isn't calculated, but taken as 0.1 eV. The transitions between bands are smeared by 0.1 eV, and their lifetimes, which would smooth peaks and dips, are left out.", "The lowest plasmon is taken as the first energy at which ε₁ rises through zero with an ε₂ under 2, or under 5 if that zero is sharp. The strongest peak of energy loss can lie far higher. Over 8 eV ε₁ often grazes zero, so the plasmon can be many eV wide, and another zero could have counted. Its energy hasn't been tested against measurement."], "values": {"unscreened_plasma_energy_of_free_electrons_eV": 4.77, "least_unscreened_plasma_energy_over_polarisations_eV": 2.05, "polarisation_of_plasmon_and_onset": "across c", "lowest_plasmon_eV": 9.77, "interband_onset_eV": null, "reflectance_percent": {"450 nm": 39, "550 nm": 52, "633 nm": 51, "650 nm": 52}, "permittivity_at_633_nm": {"ε1": -4.1, "ε2": 9.3}, "dip_in_reflectance": {"wavelength_nm": 460, "reflectance_percent": 39}, "interband_ε2": {"0.5 eV": 53, "0.75 eV": 33, "1 eV": 26, "1.25 eV": 15, "1.5 eV": 12, "2 eV": 9.0, "3 eV": 8.6, "5 eV": 4.4}, "plasmonic_quality_−ε1/ε2_at_633_nm": 0.44, "colour_CIELAB": {"L*": 76, "a*": -1, "b*": 11, "C*": 11}, "sunlight_absorbed_by_an_opaque_piece_percent": 42, "daylight_through_a_10_nm_film_percent": 43, "width_of_hyperbolic_range_eV": 0.14, "absorption_of_a_small_sphere_in_water_um2_per_um3": {"400 to 700 nm": 23, "700 to 1350 nm": 5.9}, "mean_interband_ε2_from_800_to_2500_nm": 25}, "structure": {"cell": {"a": 4.654, "c": 16.578}, "sites": [["Ba", "3a", 0, 0, 0], ["Pt", "6c", 0, 0, 0.1947], ["In", "3b", 0, 0, 0.5]], "relaxed_in": "r²SCAN", "starting_structure": "a calculated one from the Alexandria database"}, "ground_state": {"method": "r²SCAN", "program": "dft", "energy_above_hull_meV_per_atom": 27, "magnetic_order": "none"}, "notes_on_the_results": {"notes": ["A reflectance is a flat surface's at normal incidence, and the colour is that of its mirror reflection in daylight. They and ε are means over polarisations. The film is free-standing, and the sunlight is AM1.5G. The sphere is far smaller than the wavelength, and a value for a range is a mean over photon energy. The dip is the lowest clear local minimum from 390 to 750 nm, and its place is only rough.", "The crystal is so anisotropic that the film is calculated from the whole tensor of ε, and not from its mean. The film's value is the daylight that passes through flat grains which are much wider than the wavelength, averaged over all their orientations, for unpolarised light that falls face on. A single crystal 10 nm thick would pass 37 to 48%, depending on its orientation. A film whose grains are far smaller than its thickness would pass 43%, by Bruggeman's effective medium. We haven't tested either model of the grains against a measured film, and grains of a size between them can give a value outside both.", "The free electrons' plasma energy is 4.77 eV (5.7 across c and 2.1 along c). The plasmon is given for light polarised across c, where the crystal conducts best. That polarisation's ε₁ first rises through zero at 5.62 eV, but with an ε₂ of 3.2 that is too damped to count as a plasmon. With such a loss a zero counts only if its width is under a fifth of its energy, and this one's width is 3.90 eV. The lowest zero that is sharp, or has little loss, is the plasmon at 9.77 eV.", "Up to 8 eV, the mean ε₂ of the transitions between bands has a local peak of 9.0 at 2.9 eV. For light polarised across c, the ε₂ of the transitions between bands is already over 1 at 0.3 eV, the lowest energy that is looked at, so no onset is given. A clear window, in which it stays under 1 just above the plasmon, is looked for only where the plasmon lies under 5 eV.", "At 633 nm, by axis, ε is −8.8 + 11i across c and 5.2 + 5.4i along c. Depending on the polarisation, it reflects 64% across c and 26% along c, a contrast of 39 points by the unrounded values.", "Between 0.5 and 5 eV, a small sphere of it in water absorbs with its most prominent peak at 2.54 eV, where its cross-section for each volume is 32 μm² per μm³ and ε is −3.2 + 6.6i for the polarisation that absorbs most. By 5 eV that cross-section has risen further, to 94. The sphere's plasmon needs ε₁ near −3.5 and a small ε₂.", "From 0.90 eV to 1.04 eV the crystal is hyperbolic: ε₁ is negative for one polarisation and positive for another, and in both larger in size than ε₂. The loss matters least at 0.99 eV, where ε is −46 + 38i across c and 12 + 11i along c. Its lower end is set by the positive ε₁, and just beyond it ε is 9.7 + 9.7i along c. Its upper end is set by the positive ε₁, and just beyond it ε is 12 + 13i along c."]}, "run_times": {"this_property": ["r²SCAN single point with independent-particle optics (4 atoms, 675 k-points, 75 bands, k·p interpolation between the k-points): 45 s on 4 vCPUs (AMD EPYC)."]}}